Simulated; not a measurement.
{"formula": "Tl2TeI6", "space_group": "P2_1/c", "property": "relaxed structure and ground state", "method": {"name": "optB86b-vdW", "program": "VASP 6.6.1", "in_general": "The crystal is relaxed with density functional theory in VASP, a plane-wave PAW code, using optB86b-vdW, a nonlocal van der Waals functional, with spin. DFT starts from a learned potential's guess (PET-MAD or PET-OMat) where that lies near the starting structure, and from the starting structure too where the guess goes far. A few collinear magnetic orders are tried wherever a moment survives, and the relaxation keeps the starting symmetry unless such an order lowers it. All this is at 0 K, for perfectly ordered crystals, without zero-point energy, spin–orbit coupling or a Hubbard U. VASP gives the energies, forces and stresses, and our own optimiser moves the atoms and the cell, with the stress corrected for the finite cutoff.", "caveats": ["Spin–orbit coupling, which is left out, may narrow this gap. In our tests on 202 insulators with thallium, pooled over methods from PBE and r²SCAN to hybrids and G₀W₀, it took 0.15 eV off the gap in the median, and up to 1.0."]}, "structure": {"cell": {"a": 7.699, "b": 8.269, "c": 13.598, "beta": 123.71}, "sites": [["Tl", "4e", 0.2901, 0.0936, 0.7541], ["Te", "2a", 0, 0, 0], ["I", "4e", 0.1641, 0.0029, 0.2559], ["I", "4e", 0.2288, 0.6916, 0.0379], ["I", "4e", 0.3616, 0.1962, 0.0441]], "relaxed_in": "optB86b-vdW", "starting_structure": "a measured one from the Crystallography Open Database", "before_relaxation": {"space_group": "P2_1/c", "cell": {"a": 7.765, "b": 8.174, "c": 13.756, "beta": 124.2}, "sites": [["Tl", "4e", 0.2902, 0.0815, 0.7551], ["Te", "2a", 0, 0, 0], ["I", "4e", 0.1817, 0.0024, 0.2526], ["I", "4e", 0.2366, 0.7084, 0.025], ["I", "4e", 0.3555, 0.1926, 0.0439]]}}, "values": {"volume_Å3_per_atom": 40.01, "density_g_per_cm3": 5.98, "formation_energy_eV_per_atom": -0.375, "band_gap_eV": 1.41, "least_direct_gap_eV": 1.53, "magnetic_order": "none"}, "measured": ["Measured at an unlisted temperature: a = 7.765 Å, b = 8.174 Å, c = 13.756 Å and β = 124.20° (Journal of Alloys and Compounds 367, 115, 2004; COD 1533514). The relaxed volume is 0.3% smaller. In the measured cell, the relaxed fractional coordinates put every atom within 0.26 Å of its measured place."], "notes_on_the_results": {"notes": ["Relaxed Tl₂TeI₆: space group P2_1/c, 18 atoms in the primitive cell, 40.01 Å³ per atom, 5.98 g/cm³", "Neighbours: Tl has 8 I at 3.48 to 3.84 Å [1 more I at 4.35 Å]. Te has 6 I (2 at 2.97 and 4 at 2.98 Å) [TeI₆ octahedron]. I1 has 1 Te at 2.97 Å and 2 Tl at 3.48 and 3.51 Å. I2 has 1 Te at 2.98 Å and 3 Tl (1 at 3.59, 1 at 3.64 and 1 at 3.84 Å). I3 has 1 Te at 2.98 Å and 3 Tl (1 at 3.51, 1 at 3.64 and 1 at 3.76 Å).", "DFT ends in this structure both from the starting structure and from a learned potential's guess.", "Formation energy: −0.375 eV per atom, from hcp Tl (space group P6_3/mmc), trigonal Te (space group P3_121) and solid I₂ (space group Cmce).", "Magnetism: no moments survive from a start with parallel spins.", "Band gap (optB86b-vdW): 1.41 eV, indirect, from a point near k = (0.01, 0.17, −0.24) to the zone-boundary point k = (0.5, 0, 0). The least direct gap is 1.53 eV, at the zone-boundary point k = (0.5, 0, 0). Spin–orbit coupling, which is left out, may narrow this gap. In our tests on 202 insulators with thallium, pooled over methods from PBE and r²SCAN to hybrids and G₀W₀, it took 0.15 eV off the gap in the median, and up to 1.0. Here k is in the reciprocal axes of the conventional cell."]}, "run_times": {"this_calculation": ["VASP, optB86b-vdW single point, 2 runs (18 atoms, 8 k-points, spin-polarised, light settings): 2.0 to 3.0 min each on 32 vCPUs (AMD EPYC).", "The learned potential PET-OMat, finite-difference Hessian to precondition DFT's relaxation, 4 runs (18 atoms): 8 to 10 s each on 4 vCPUs (AMD EPYC), summing to 35 s.", "VASP, optB86b-vdW relaxation, 4 runs (18 atoms): from 3.9 min (8 k-points, 4 steps) to 6.9 min (8 k-points, 6 steps) on 32 vCPUs (AMD EPYC), summing to 23 min.", "VASP, optB86b-vdW single point with band energies (18 atoms, 18 k-points, bands at 142 k-points): 5.1 min on 32 vCPUs (AMD EPYC).", "Together these used 18 vCPU-hours."]}}